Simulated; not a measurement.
{"title": "Solution and diffusion of Cl in amorphous Ta₅₀C₂₅N₂₅", "host": "amorphous Ta₅₀C₂₅N₂₅", "guest": "Cl", "method": "Plane-wave PAW DFT in VASP 6.6.1, as means over periodic cells of 100 to 120 atoms that learned potentials quenched. The learned potential PET-MAD-S 1.6 mapped the guest's sites and hops. r²SCAN chose among them, and relaxed the lowest site and the highest saddle. PBEsol and RPBE are single points on those structures, scaled to their own volumes of the host, and may themselves prefer others. The searches, relaxations and vibrations used 400 eV, the k-point (¼, ¼, ¼), Gaussian smearing of 0.15 eV and, for most elements, cheaper PAW files. The final single points used 500 eV, a shifted 2×2×2 mesh and smearing of 0.1 eV, extrapolated to none, with the files C_GW_new, N_GW_new, Cl_h, Ta_pv. Atoms were moved without spin. r²SCAN's final run was repeated from starting moments for the glass alone, and for another structure if that or a rough test of its own gained over 0.01 eV. The lower counts, and the other methods have no spin. r²SCAN favours moments, so a few μB in a cell needn't mean that the real glass is magnetic. The potential's own forces on the glass alone were subtracted from it, and we added weak springs against the glass's rearrangements, which it puts too low. Sites and tops were ranked by DFT's single points, less the potential's estimate of their further relaxation, and it also chose the steps of DFT's relaxations. The highest saddle was converged on DFT's forces, has a negative curvature along its mode, and was relaxed to both sides. The energies of the other sites and tops are r²SCAN's single points at structures that the potential relaxed, and so are too high, and can lie over the converged saddle. The chain's neighbours and jumps are all the potential's, and its sample of places is spread evenly over the potential's ranking.", "lab_check": "This sort of case hasn't been checked against measurements. For H in metallic glasses, the same calculation mostly gave barriers that were too high, by 30 to 80%, and too low a D.", "known_errors": "Six cells with H, O or F were repeated in r²SCAN in four ways: on a 3×3×3 mesh, at 600 eV with more exact PAW files, relaxed on the final settings, and in a second program (our DFT code). The activation energy of diffusion moved by at most 0.08 eV or 6%, and the solution energy by at most 0.03 eV or 14% for H, and 0.11 eV or 3% for O and F. The search can err by more. A harder map, from another seed, changed neither energy in three cells with H. In six with O or F it left the solution energy alone, and changed the activation energy by −7 to +3%, or once by −13% through a fall of the glass's own. In three with Cl it moved the solution energy by −0.9 to +0.2 eV (up to 70%), and the activation energy by −8 to +39%. Relaxing four more sites in DFT gave a lower total energy in 2 of 12 cells with O or F, by 8 and 24% of the activation energy, perhaps through falls of the glass's own. No other guest had these tests. They came before a further search, with the guest in each host atom's place, which a cell names if it had it. Between the cells of one glass, the activation energy of diffusion has a standard deviation of about 15%. The solution energy's is 0.06 eV for H in alloys and 0.2 eV in nitrides and carbides (of a typical 0.4 eV), 0.2 to 0.3 eV for N, O and F (about 10%), 0.3 to 0.4 eV for B, C and Cl (35 to 50%), and 0.2, 0.45 and 0.7 eV for He, S and Ar (about 20%). Br's is 0.7 eV, as large as its typical value. A smaller difference between two hosts may be chance.", "the_host": {"cells": "3 periodic cells with no surface, chosen from four or five for a low energy and no strong Bragg peak, though so small a cell can be partly ordered or demixed. Learned potentials quenched them from the melt (NEP89, under 1 GPa, at about 800 K/ps; PET-MAD-S 1.6 at about 400 K/ps), with springs to keep hot anions from pairing. The learned PET-MAD-S 1.6 annealed each briefly and kept whichever of 370 or more local disturbances, swaps of unlike atoms among them, lowered it, and r²SCAN relaxed it to about zero stress, in our DFT code, which also gave its density and modulus. Such a glass can still settle further, and a deposited film can be more porous, less pure or crystalline.", "atoms_in_a_cell": {"C": 28, "N": 28, "Ta": 56}, "density_g_cm3": 13.26, "rough_bulk_modulus_GPa": 240.0}, "definitions": "The guest is one added, neutral atom in a cell of fixed size. No atom is taken out, so a slow reaction with the film could end lower. Its solution energy is that of the lowest site found, over the glass and one atom's share of Cl₂ gas, in the same method. The activation energy of permeation is that of the highest saddle on the lowest chain of hops found that repeats without end, in whichever direction is easiest, from the same zero, and can be negative. That of diffusion is the difference of the two. Both are for a dilute guest that has found the lowest site, with no pores, surfaces or other guests, and none of the three includes vibrations. A chain restores the glass once in each period, so any easier way that leaves it changed, as by trading places with its atoms, is missed. Sites at which the potential shows that the glass has had a fall of its own aren't used. Where DFT still finds that the glass's moves at the site or the saddle lower it without the guest, that energy counts from the lower glass. The guest's own damage can hide such a fall, and none is taken out of the total energies of the chain and the other places. Vibrations are the guest's own, harmonic, with the host held, and at the saddle the two highest count. All three can be real there, since the unstable mode also moves the host. A zero-point term is to be added to its energy. D can be off by several orders of magnitude, and by most when cold. It's the chain's mean squared jump times the quantum harmonic rate from the lowest site over the highest saddle, with no tunnelling, no other sites filled and no other saddles. Its mean over the cells is geometric. A partial volume comes from the rise in pressure and the host's rough bulk modulus, and so does the estimated change at a relaxed volume, which isn't included in any value. Neighbours are at most 15% farther than the nearest atom, or 28% once each distance is divided by the sum of the two covalent radii. atoms_near gives the x, y and z from the guest, in Å, of the atoms within 3.4 Å. Charges are Bader's.", "means_over_the_cells": {"solution_energy_eV": {"PBEsol": -0.92, "RPBE": -0.2}, "activation_energy_of_permeation_eV": {"r²SCAN": 3.88, "PBEsol": 3.56, "RPBE": 4.08}, "activation_energy_of_diffusion_eV": {"r²SCAN": 4.55, "PBEsol": 4.48, "RPBE": 4.28}, "zero-point_terms_eV": {"r²SCAN": {"solution_energy": 0.03, "activation_energy_of_permeation": 0.03, "activation_energy_of_diffusion": 0.0}}, "log10_of_D_in_m²_per_s": {"25 °C": {"r²SCAN": -84.0, "PBEsol": -82.8, "RPBE": -79.4, "spread": 4.6}, "100 °C": {"r²SCAN": -68.5, "PBEsol": -67.6, "RPBE": -64.9, "spread": 3.6}, "400 °C": {"r²SCAN": -41.1, "PBEsol": -40.6, "RPBE": -39.1, "spread": 2.0}}, "log10_of_the_ideal_gas's_pressure_in_bar_that_half_fills_the_lowest_site": {"25 °C": {"r²SCAN": -12.5, "PBEsol": -20.9, "RPBE": 3.4, "spread": 24.2}, "100 °C": {"r²SCAN": -8.1, "PBEsol": -14.8, "RPBE": 4.6, "spread": 19.4}, "400 °C": {"r²SCAN": -0.4, "PBEsol": -4.1, "RPBE": 6.6, "spread": 10.7}}}, "methods_agree_on_the_sign_of": {"solution_energy": true, "activation_energy_of_permeation": true}, "methods'_spread_as_a_%_of_the_activation_energy_of_diffusion": 6, "by_cell": {"cell 1": {"search": "On the potential, 220 starts, 100 shakes of the lower sites and 562 rough paths gave sites at 86 places over 1 Å apart, and 54 saddles. No saddles were found to join 16 of the paths that were refined, which count by their highest points. In its further search for the lowest site, 1429 starts had the guest in a host atom's place, and that atom in a hole beside it.", "solution_energy_eV": {"r²SCAN": -1.17, "PBEsol": -1.64, "RPBE": -0.6}, "activation_energy_of_permeation_eV": {"r²SCAN": 4.29, "PBEsol": 3.81, "RPBE": 4.47}, "activation_energy_of_diffusion_eV": {"r²SCAN": 5.46, "PBEsol": 5.45, "RPBE": 5.06}, "r²SCAN": {"lowest_site": {"neighbours_Å": "Ta 2.49, Ta 2.53, Ta 3.08", "charge_e": -0.73, "cell's_moment_μB": {"with_the_guest": 0.0, "glass_alone": 0.0}, "wavenumbers_per_cm": "174, 244, 277", "partial_volume_Å³": 7.0, "estimated_change_at_a_relaxed_volume_eV": -0.07, "host's_largest_move_Å": "N 4.79", "without_the_guest": "the glass relaxes to another state, at +1.26 eV on the searches' settings", "atoms_near": "Ta 2.09 0.65 1.18; Ta -0.48 -1.59 1.90; N 1.15 -1.48 -2.29; N 0.50 1.69 2.52; Ta 2.27 -1.99 -0.61; N -2.44 -0.37 1.86; N -2.82 0.97 -0.92; N 2.44 1.83 -0.69; N -1.86 -1.44 -2.18; Ta -0.39 -2.82 -1.57; N -0.03 3.35 -0.41; C -1.46 -3.01 0.52"}, "highest_saddle": {"neighbours_Å": "Ta 2.44, Ta 2.48, C 2.49, Ta 2.51, Ta 2.62, N 2.70, C 2.76, N 2.77, C 2.79, Ta 2.83, Ta 3.00", "charge_e": -0.73, "cell's_moment_μB": {"with_the_guest": 0.0, "glass_alone": 0.0}, "wavenumbers_per_cm": "251, 285, 397", "partial_volume_Å³": 17.7, "estimated_change_at_a_relaxed_volume_eV": -0.28, "host's_largest_move_Å": "C 1.30", "without_the_guest": "the glass relaxes back", "atoms_near": "Ta 1.42 -1.25 -1.53; Ta 0.62 1.88 1.49; C -1.14 2.18 0.37; Ta -2.20 0.45 1.11; Ta 0.63 -1.61 1.97; N -1.31 -1.20 2.03; C 2.64 0.38 -0.71; N 0.32 0.42 -2.72; C -0.66 -2.19 -1.60; Ta -1.85 -2.13 0.20; N 1.72 0.08 2.25; C -0.11 2.82 -0.36; Ta -1.66 -0.45 -2.45; C 1.89 -2.43 0.36; C -3.03 -0.44 -0.86"}, "total_energies_over_the_lowest_site's_on_the_searches'_settings_eV": {"an_even_sample_of_the_places": [["6 Ta", 2.01], ["3 Ta", 2.45], ["3 N, 4 Ta", 3.29], ["2 C, 1 N, 5 Ta", 4.54], ["4 Ta", 4.02], ["1 C, 5 Ta", 4.72], ["3 N, 4 Ta", 5.28], ["2 N, 5 Ta", 5.81], ["2 N, 5 Ta", 5.8], ["2 N, 5 Ta", 7.36]], "one_period_of_the_chain": [{"from": "2 C, 1 N, 4 Ta", "site_eV": 3.38, "jump_Å": 2.6, "through": "3 C, 1 N, 6 Ta", "converged_saddle_eV": 5.39}, {"from": "2 C, 1 N, 6 Ta", "site_eV": 2.54, "jump_Å": 2.0, "through": "4 C, 4 Ta", "rough_path's_top_eV": 3.66}, {"from": "4 C, 4 Ta", "site_eV": 2.22, "jump_Å": 3.6, "through": "1 C, 1 N, 3 Ta", "top_eV": 5.05}, {"from": "1 C, 2 N, 4 Ta", "site_eV": 4.87, "jump_Å": 0.8, "through": "3 C, 1 N, 5 Ta", "top_eV": 4.99}, {"from": "3 C, 1 N, 5 Ta", "site_eV": 4.93, "jump_Å": 0.7, "through": "3 C, 1 N, 6 Ta", "top_eV": 4.84}, {"from": "2 C, 1 N, 5 Ta", "site_eV": 4.56, "jump_Å": 1.5, "through": "2 C, 1 N, 6 Ta", "top_eV": 5.12}, {"from": "1 N, 6 Ta", "site_eV": 2.6, "jump_Å": 0.4, "saddle": "none on the potential"}, {"from": "1 C, 1 N, 6 Ta", "site_eV": 2.37, "jump_Å": 1.5, "saddle": "none on the potential"}, {"from": "5 C, 4 Ta", "site_eV": 4.34, "jump_Å": 0.5, "saddle": "none on the potential"}, {"from": "2 C, 1 N, 5 Ta", "site_eV": 4.54, "jump_Å": 1.3, "through": "3 C, 1 N, 5 Ta", "top_eV": 5.5}, {"from": "3 C, 1 N, 5 Ta", "site_eV": 4.2, "jump_Å": 1.5, "through": "2 C, 1 N, 5 Ta", "rough_path's_top_eV": 5.53}, {"from": "2 C, 1 N, 5 Ta", "site_eV": 4.08, "jump_Å": 0.8, "saddle": "none on the potential"}, {"from": "2 C, 4 Ta", "site_eV": 4.4, "jump_Å": 0.8, "through": "2 C, 5 Ta", "rough_path's_top_eV": 4.48}, {"from": "1 N, 5 Ta", "site_eV": 2.88, "jump_Å": 0.5, "through": "1 N, 5 Ta", "top_eV": 3.11}, {"from": "1 C, 1 N, 5 Ta", "site_eV": 2.74, "jump_Å": 0.1, "saddle": "none on the potential"}, {"from": "1 C, 1 N, 5 Ta", "site_eV": 2.76, "jump_Å": 0.7, "through": "1 N, 5 Ta", "top_eV": 2.61}, {"from": "1 N, 6 Ta", "site_eV": 2.18, "jump_Å": 0.4, "through": "5 Ta", "top_eV": 2.75}, {"from": "5 Ta", "site_eV": 2.38, "jump_Å": 0.3, "through": "5 Ta", "top_eV": 3.48}, {"from": "1 C, 5 Ta", "site_eV": 3.0, "jump_Å": 0.4, "through": "1 N, 5 Ta", "top_eV": 2.91}, {"from": "1 C, 2 N, 5 Ta", "site_eV": 2.91, "jump_Å": 1.3, "through": "2 C, 2 N, 7 Ta", "top_eV": 3.92}, {"from": "2 C, 2 N, 7 Ta", "site_eV": 3.46, "jump_Å": 0.6, "through": "2 C, 3 N, 6 Ta", "top_eV": 5.58}, {"from": "2 C, 1 N, 6 Ta", "site_eV": 5.83, "jump_Å": 2.9, "through": "2 N, 3 Ta", "converged_saddle_eV": 5.02}, {"from": "2 N, 5 Ta", "site_eV": 3.28, "jump_Å": 0.1, "through": "2 N, 5 Ta", "top_eV": 3.51}, {"from": "2 N, 5 Ta", "site_eV": 3.44, "jump_Å": 1.6, "through": "4 N, 4 Ta", "top_eV": 3.64}, {"from": "3 N, 4 Ta", "site_eV": 3.29, "jump_Å": 1.1, "through": "4 N, 4 Ta", "top_eV": 3.41}, {"from": "3 N, 5 Ta", "site_eV": 2.61, "jump_Å": 0.4, "through": "4 N, 5 Ta", "top_eV": 2.65}, {"from": "2 N, 4 Ta", "site_eV": 2.51, "jump_Å": 1.8, "through": "2 N, 4 Ta", "top_eV": 3.22}, {"from": "2 N, 4 Ta", "site_eV": 2.77, "jump_Å": 2.8, "through": "2 N, 5 Ta", "rough_path's_top_eV": 3.58}, {"from": "1 C, 1 N, 5 Ta", "site_eV": 3.7, "jump_Å": 2.6, "through": "1 C, 4 Ta", "converged_saddle_eV": 4.99}, {"from": "1 C, 6 Ta", "site_eV": 3.9, "jump_Å": 0.4, "saddle": "none on the potential"}, {"from": "1 C, 5 Ta", "site_eV": 3.82, "jump_Å": 1.2, "through": "1 C, 5 Ta", "top_eV": 5.02}, {"from": "1 N, 4 Ta", "site_eV": 4.65, "jump_Å": 1.1, "through": "4 Ta", "top_eV": 4.65}, {"from": "1 C, 1 N, 4 Ta", "site_eV": 4.41, "jump_Å": 1.3, "through": "1 C, 6 Ta", "top_eV": 5.14}, {"from": "1 C, 1 N, 5 Ta", "site_eV": 3.99, "jump_Å": 1.8, "through": "1 C, 4 Ta", "top_eV": 4.71}]}}}, "cell 2": {"search": "On the potential, 220 starts, 100 shakes of the lower sites and 646 rough paths gave sites at 86 places over 1 Å apart, and 58 saddles. No saddles were found to join 27 of the paths that were refined, which count by their highest points. Of its 213 minima, 9 weren't used, as the glass there had made a move that, on the potential, also lowers it without the guest. In its further search for the lowest site, 1419 starts had the guest in a host atom's place, and that atom in a hole beside it.", "solution_energy_eV": {"PBEsol": 0.02}, "activation_energy_of_permeation_eV": {"r²SCAN": 4.4, "PBEsol": 4.42, "RPBE": 4.57}, "activation_energy_of_diffusion_eV": {"r²SCAN": 4.39, "PBEsol": 4.4, "RPBE": 4.24}, "r²SCAN": {"lowest_site": {"neighbours_Å": "Ta 2.44, Ta 2.55, Ta 2.56, Ta 2.76", "charge_e": -0.8, "cell's_moment_μB": {"with_the_guest": 0.0, "glass_alone": 0.0}, "wavenumbers_per_cm": "223, 249, 344", "partial_volume_Å³": 23.0, "estimated_change_at_a_relaxed_volume_eV": -0.27, "host's_largest_move_Å": "N 1.61", "without_the_guest": "the glass relaxes to another state, at +0.84 eV on the searches' settings", "atoms_near": "Ta -2.27 -0.47 0.79; Ta 1.86 -1.31 1.17; Ta 0.60 1.94 1.56; Ta 1.45 -0.97 -2.13; N 2.14 0.88 -1.61; N 1.58 -2.37 -0.68; N 1.01 2.74 -0.31; N -2.11 -2.01 -0.64; C -1.06 -1.76 2.29; C 2.41 0.72 1.91; C 0.31 -1.39 2.84; Ta -2.21 2.01 -1.10; N -1.17 1.19 -2.71; N -0.36 -1.43 -2.91; Ta 0.65 2.23 -2.33"}, "highest_saddle": {"neighbours_Å": "Ta 2.29, Ta 2.32, C 2.40, Ta 2.41, C 2.54, C 2.59, N 2.59, C 2.62", "charge_e": -0.69, "cell's_moment_μB": {"with_the_guest": 0.0, "glass_alone": 0.0}, "wavenumbers_per_cm": "58, 386, 487", "partial_volume_Å³": 29.0, "estimated_change_at_a_relaxed_volume_eV": -0.43, "host's_largest_move_Å": "C 2.78", "without_the_guest": "the glass relaxes to another state, at +0.71 eV on the searches' settings", "atoms_near": "Ta 0.79 -1.88 -1.05; Ta 1.62 1.66 -0.15; C 0.42 1.47 1.85; Ta -2.02 -1.20 -0.52; C -0.68 -2.36 0.66; C -2.26 0.33 1.22; N 2.01 0.04 -1.64; C -0.29 2.40 1.02; N -2.39 0.45 -1.83; Ta -2.37 1.98 -0.28; Ta 0.70 -0.09 3.18; C -0.94 -2.47 -2.08"}, "total_energies_over_the_lowest_site's_on_the_searches'_settings_eV": {"an_even_sample_of_the_places": [["1 C, 1 N, 5 Ta", 1.97], ["2 N, 4 Ta", 2.19], ["2 C, 1 N, 5 Ta", 2.67], ["5 Ta", 2.41], ["2 C, 2 N, 6 Ta", 3.59], ["1 N, 5 Ta", 3.48], ["1 C, 2 N, 5 Ta", 4.41], ["1 C, 4 Ta", 4.59], ["4 Ta", 5.3], ["2 N, 5 Ta", 6.47]], "one_period_of_the_chain": [{"from": "3 N, 6 Ta", "site_eV": 1.26, "jump_Å": 3.4, "through": "4 C, 1 N, 3 Ta", "converged_saddle_eV": 4.41}, {"from": "1 C, 1 N, 5 Ta", "site_eV": 2.06, "jump_Å": 1.3, "saddle": "none on the potential"}, {"from": "5 Ta", "site_eV": 4.87, "jump_Å": 0.6, "through": "1 C, 4 Ta", "top_eV": 4.87}, {"from": "1 C, 4 Ta", "site_eV": 4.86, "jump_Å": 0.7, "through": "1 C, 4 Ta", "top_eV": 4.77}, {"from": "1 C, 4 Ta", "site_eV": 3.73, "jump_Å": 0.7, "through": "1 C, 4 Ta", "rough_path's_top_eV": 3.75}, {"from": "5 Ta", "site_eV": 2.42, "jump_Å": 0.0, "through": "5 Ta", "top_eV": 2.4}, {"from": "5 Ta", "site_eV": 2.41, "jump_Å": 2.2, "through": "3 Ta", "top_eV": 4.66}, {"from": "3 C, 1 N, 4 Ta", "site_eV": 3.55, "jump_Å": 0.7, "through": "3 C, 1 N, 6 Ta", "top_eV": 3.6}, {"from": "3 C, 5 Ta", "site_eV": 3.38, "jump_Å": 0.5, "through": "3 C, 1 N, 5 Ta", "top_eV": 3.37}, {"from": "2 C, 5 Ta", "site_eV": 2.79, "jump_Å": 1.8, "through": "4 Ta", "rough_path's_top_eV": 4.21}, {"from": "4 Ta", "site_eV": 4.18, "jump_Å": 0.2, "through": "1 C, 1 N, 4 Ta", "top_eV": 4.8}, {"from": "1 C, 1 N, 5 Ta", "site_eV": 4.3, "jump_Å": 3.0, "through": "1 C, 4 Ta", "top_eV": 4.37}, {"from": "1 C, 1 N, 4 Ta", "site_eV": 1.67, "jump_Å": 0.7, "through": "1 C, 1 N, 4 Ta", "top_eV": 1.85}, {"from": "1 C, 1 N, 5 Ta", "site_eV": 1.97, "jump_Å": 0.8, "through": "1 N, 4 Ta", "top_eV": 2.38}, {"from": "4 Ta", "site_eV": 1.81, "jump_Å": 2.2, "through": "1 C, 3 Ta", "rough_path's_top_eV": 2.62}, {"from": "2 C, 4 Ta", "site_eV": 2.51, "jump_Å": 3.6, "through": "2 C, 3 Ta", "rough_path's_top_eV": 3.98}, {"from": "2 C, 3 N, 6 Ta", "site_eV": 1.26, "jump_Å": 1.4, "through": "2 N, 4 Ta", "top_eV": 2.0}, {"from": "1 N, 5 Ta", "site_eV": 0.68, "jump_Å": 0.0, "through": "1 N, 5 Ta", "top_eV": 0.7}, {"from": "1 N, 4 Ta", "site_eV": 0.59, "jump_Å": 0.3, "saddle": "none on the potential"}, {"from": "1 N, 5 Ta", "site_eV": 0.71, "jump_Å": 0.0, "through": "1 N, 6 Ta", "top_eV": 0.94}, {"from": "1 N, 6 Ta", "site_eV": 0.98, "jump_Å": 1.2, "through": "1 N, 5 Ta", "top_eV": 1.48}, {"from": "1 N, 4 Ta", "site_eV": 1.18, "jump_Å": 1.0, "through": "1 N, 4 Ta", "top_eV": 1.63}, {"from": "1 N, 3 Ta", "site_eV": 1.71, "jump_Å": 1.4, "through": "1 C, 3 N, 6 Ta", "rough_path's_top_eV": 2.13}]}}}, "cell 3": {"search": "On the potential, 220 starts, 100 shakes of the lower sites and 600 rough paths gave sites at 95 places over 1 Å apart, and 50 saddles. No saddles were found to join 21 of the paths that were refined, which count by their highest points. In its further search for the lowest site, 1454 starts had the guest in a host atom's place, and that atom in a hole beside it.", "solution_energy_eV": {"PBEsol": -1.14, "RPBE": -0.34}, "activation_energy_of_permeation_eV": {"r²SCAN": 2.94, "PBEsol": 2.45, "RPBE": 3.19}, "activation_energy_of_diffusion_eV": {"r²SCAN": 3.79, "PBEsol": 3.59, "RPBE": 3.53}, "r²SCAN": {"lowest_site": {"neighbours_Å": "Ta 2.40, Ta 2.44, C 2.56, Ta 2.63, C 2.75", "charge_e": -0.72, "cell's_moment_μB": {"with_the_guest": 0.0, "glass_alone": 0.0}, "wavenumbers_per_cm": "226, 289, 367", "partial_volume_Å³": 9.7, "estimated_change_at_a_relaxed_volume_eV": -0.13, "host's_largest_move_Å": "C 2.76", "without_the_guest": "the glass relaxes to another state, at -0.45 eV on the searches' settings", "atoms_near": "Ta -2.21 -0.79 -0.53; Ta 1.66 -1.63 -0.75; C 2.22 -0.54 1.15; Ta 0.64 0.89 -2.39; C 0.16 2.73 -0.25; C -1.33 -0.22 -2.68; C -0.10 0.66 2.96; N -2.83 0.67 0.87; C -0.59 2.61 -1.48; Ta 0.06 2.47 1.91; Ta -2.12 2.42 0.27; C 1.56 -0.95 -2.82; C -0.15 -2.72 2.02"}, "highest_saddle": {"neighbours_Å": "Ta 2.34, Ta 2.35, Ta 2.35, N 2.57, Ta 2.57", "charge_e": -0.84, "cell's_moment_μB": {"with_the_guest": 0.0, "glass_alone": 0.0}, "wavenumbers_per_cm": "95, 354, 475", "partial_volume_Å³": 16.3, "estimated_change_at_a_relaxed_volume_eV": -0.24, "host's_largest_move_Å": "Ta 0.61", "without_the_guest": "the glass relaxes back", "atoms_near": "Ta 2.12 0.80 -0.55; Ta -2.07 0.90 -0.65; Ta -1.19 -1.83 0.87; N 0.63 1.20 -2.18; Ta -0.20 1.10 2.32; C -1.96 -0.18 1.91; C 0.87 -2.50 1.12; C -1.36 2.45 0.84; N -2.51 -1.28 -0.78; C 2.02 1.28 1.74; Ta 2.20 -0.98 1.88; Ta 1.88 -2.35 -0.76; Ta 0.83 -0.65 -3.05"}, "total_energies_over_the_lowest_site's_on_the_searches'_settings_eV": {"an_even_sample_of_the_places": [["1 N, 4 Ta", 1.75], ["2 N, 5 Ta", 2.49], ["1 C, 2 N, 4 Ta", 2.79], ["1 C, 2 N, 7 Ta", 3.85], ["4 N, 6 Ta", 4.42], ["1 C, 1 N, 5 Ta", 4.3], ["1 C, 5 Ta", 5.37], ["2 C, 1 N, 4 Ta", 5.2], ["1 C, 3 N, 5 Ta", 6.74], ["1 C, 4 Ta", 7.35]], "one_period_of_the_chain": [{"from": "1 N, 5 Ta", "site_eV": 3.95, "jump_Å": 3.2, "through": "1 C, 1 N, 5 Ta", "converged_saddle_eV": 4.44}, {"from": "3 C, 4 Ta", "site_eV": 3.74, "jump_Å": 0.1, "through": "3 C, 4 Ta", "top_eV": 3.72}, {"from": "2 C, 4 Ta", "site_eV": 3.38, "jump_Å": 0.6, "through": "2 C, 4 Ta", "top_eV": 3.65}, {"from": "2 C, 4 Ta", "site_eV": 3.37, "jump_Å": 0.7, "through": "1 C, 3 Ta", "top_eV": 4.69}, {"from": "1 C, 5 Ta", "site_eV": 2.95, "jump_Å": 0.4, "saddle": "none on the potential"}, {"from": "1 C, 1 N, 5 Ta", "site_eV": 3.02, "jump_Å": 1.7, "through": "2 C, 4 Ta", "top_eV": 3.29}, {"from": "2 C, 4 Ta", "site_eV": 2.88, "jump_Å": 1.0, "saddle": "none on the potential"}, {"from": "4 C, 4 Ta", "site_eV": 2.83, "jump_Å": 0.8, "through": "3 C, 5 Ta", "top_eV": 4.44}, {"from": "3 C, 4 Ta", "site_eV": 2.12, "jump_Å": 3.1, "through": "2 C, 4 Ta", "rough_path's_top_eV": 4.23}, {"from": "1 C, 5 Ta", "site_eV": 1.89, "jump_Å": 0.2, "through": "1 C, 4 Ta", "top_eV": 2.43}, {"from": "1 C, 4 Ta", "site_eV": 1.74, "jump_Å": 2.4, "through": "1 N, 3 Ta", "rough_path's_top_eV": 3.77}, {"from": "1 C, 2 N, 4 Ta", "site_eV": 3.36, "jump_Å": 0.4, "through": "2 C, 2 N, 4 Ta", "top_eV": 3.94}, {"from": "2 C, 2 N, 4 Ta", "site_eV": 3.2, "jump_Å": 1.4, "through": "2 C, 2 N, 5 Ta", "top_eV": 4.82}, {"from": "1 C, 2 N, 5 Ta", "site_eV": 4.21, "jump_Å": 2.1, "through": "1 C, 1 N, 6 Ta", "top_eV": 4.65}, {"from": "1 C, 2 N, 7 Ta", "site_eV": 3.85, "jump_Å": 0.6, "through": "1 C, 2 N, 7 Ta", "top_eV": 4.57}, {"from": "2 C, 1 N, 6 Ta", "site_eV": 3.35, "jump_Å": 2.1, "through": "2 N, 6 Ta", "top_eV": 4.25}]}}}}, "doubts": ["Some of these results are doubtful; see the notes after them."], "notes_on_the_results": {"doubts": ["In cell 1, at the lowest site one of the host's N atoms has moved 4.8 Å, to another place. The search can miss lower sites of that sort, and the way to this one wasn't calculated.", "In cell 1, the motion across the highest saddle is chiefly that of the host's atoms, so the guest's own vibrations give a poor prefactor.", "In cell 2, at the lowest site one of the host's N atoms has moved 1.6 Å, to another place. The search can miss lower sites of that sort, and the way to this one wasn't calculated.", "In cell 3, some or all of the glass's moves at the lowest site lead, without the guest, to a state 0.54 eV lower in r²SCAN. That energy counts from the lower glass, and the values that rest on it are unsure by as much.", "In cell 3, at the lowest site one of the host's C atoms has moved 2.8 Å, to another place. The search can miss lower sites of that sort, and the way to this one wasn't calculated."]}, "run_times": ["r²SCAN relaxation of the glass alone, in VASP, 3 runs (112 atoms): 256 to 296 s each on 16 vCPUs (AMD EPYC, Intel Xeon).", "a map of the guest's sites and hops on the learned potential PET-MAD-S 1.6, 3 runs (113 atoms): 5,947 to 9,059 s each on 32 vCPUs (AMD EPYC, Intel Xeon).", "r²SCAN single points, relaxations and vibrations at the guest's sites, in VASP, 5 runs (113 atoms): 502 to 2,598 s each on 32 vCPUs (AMD EPYC, Intel Xeon).", "final r²SCAN single point without spin, in VASP, 10 runs (112 to 113 atoms): 589 to 1,473 s each on 32 vCPUs (AMD EPYC, Intel Xeon).", "final r²SCAN single point with spin, in VASP, 3 runs (112 atoms): 1,582 to 1,816 s each on 32 vCPUs (AMD EPYC, Intel Xeon).", "r²SCAN single points with and without spin, in VASP, 7 runs (112 to 113 atoms): 369 to 942 s each on 16 vCPUs (AMD EPYC, Intel Xeon).", "final PBEsol single point without spin, in VASP, 10 runs (112 to 113 atoms): 243 to 617 s each on 32 vCPUs (AMD EPYC, Intel Xeon).", "final RPBE single point without spin, in VASP, 10 runs (112 to 113 atoms): 329 to 451 s each on 32 vCPUs (AMD EPYC, Intel Xeon).", "r²SCAN relaxation of the glass with its guest taken out, in VASP, 16 runs (112 atoms): 507 to 1,542 s each on 16 vCPUs (AMD EPYC, Intel Xeon).", "r²SCAN single points, saddles and vibrations along the guest's chains of hops, in VASP, 3 runs (113 atoms): 6,522 to 11,719 s each on 32 vCPUs (AMD EPYC).", "the guest in the host's atoms' places, on the learned potential PET-MAD-S 1.6, 3 runs (113 atoms): 1,768 to 2,755 s each on 32 vCPUs (AMD EPYC, Intel Xeon).", "r²SCAN single points of the guest's gas or crystal, in VASP (2 atoms): 239 s on 16 vCPUs (AMD EPYC).", "PBEsol single points of the guest's gas or crystal, in VASP (2 atoms): 205 s on 16 vCPUs (AMD EPYC).", "RPBE single points of the guest's gas or crystal, in VASP (2 atoms): 205 s on 16 vCPUs (AMD EPYC)."]}